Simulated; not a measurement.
{"formula": "Mg2Ga4Ge", "space_group": "I4/mmm", "property": "Bader charges", "method": {"name": "r²SCAN, with Bader's analysis of the density", "program": "our DFT code", "known_error": "In our tests on over 100 crystals, our DFT code's and VASP's mean charges of an element differed by 0.01 e in the median, and by about 0.3 e at most, in perchlorates, where our DFT code's match a calculation with all the electrons."}, "notes": ["A Bader charge is not an oxidation state: in a salt it's usually smaller, and in an alloy it also counts how the atoms share the space.", "Our own script averages the atoms' charges, and gives any maximum of the density on a bond between two like atoms of a non-metal or metalloid to those atoms.", "Electrons between the atoms, as in an electride, count as an atom's unless the density has a maximum there."], "structure": {"cell": {"a": 8.736, "c": 6.91}, "sites": [["Mg", "8h", 0.2023, 0.2023, 0], ["Ga", "16n", 0, 0.3015, 0.3154], ["Ge", "4e", 0, 0, 0.2057]], "relaxed_in": "r²SCAN", "starting_structure": "a calculated one, made by putting other elements into a structure from the Materials Project or the Crystallography Open Database and relaxing it with the learned potential PET-OMat"}, "values": {"mean_charges_e": {"Mg": 1.58, "Ga": -0.56, "Ge": -0.94}, "mean_basin_volumes_Å3": {"Mg": 6.5, "Ga": 23.2, "Ge": 25.9}}, "ground_state": {"method": "r²SCAN", "program": "our DFT code", "energy_above_hull_meV_per_atom": 56, "magnetic_order": "none"}, "run_times": {"this_property": ["Our DFT code, r²SCAN single point with Bader charges (14 atoms, 7×7×7 k-mesh): 33 s on 4 vCPUs (AMD EPYC)."]}}